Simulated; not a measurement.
{"formula": "La3Si2", "space_group": "P4/mbm", "property": "relaxed structure and ground state", "method": {"name": "vdW-DF2", "program": "VASP 6.6.1", "in_general": "The crystal is relaxed with density functional theory in VASP, a plane-wave PAW code, using vdW-DF2, a nonlocal van der Waals functional, with spin. DFT starts from a learned potential's guess (PET-MAD or PET-OMat) where that lies near the starting structure, and from the starting structure too where the guess goes far. A few collinear magnetic orders are tried wherever a moment survives, and the relaxation keeps the starting symmetry unless such an order lowers it. All this is at 0 K, for perfectly ordered crystals, without zero-point energy, spin–orbit coupling or a Hubbard U. VASP gives the energies, forces and stresses, and our own optimiser moves the atoms and the cell, with the stress corrected for the finite cutoff."}, "values": {"volume_Å3_per_atom": 30.18, "density_g_per_cm3": 5.2, "formation_energy_eV_per_atom": -0.531, "band_gap_eV": 0.0, "magnetic_order": "none"}, "structure": {"cell": {"a": 8.105, "c": 4.593}, "sites": [["La", "2a", 0, 0, 0], ["La", "4h", 0.1771, 0.6771, 0.5], ["Si", "4g", 0.3913, 0.8913, 0]], "relaxed_in": "vdW-DF2", "starting_structure": "a calculated one from the Materials Project", "before_relaxation": {"space_group": "P4/mbm", "cell": {"a": 7.956, "c": 4.459}, "sites": [["La", "2a", 0, 0, 0], ["La", "4h", 0.1759, 0.6759, 0.5], ["Si", "4g", 0.391, 0.891, 0]]}}, "notes_on_the_results": {"notes": ["Relaxed La₃Si₂: space group P4/mbm, 10 atoms in the primitive cell, 30.18 Å³ per atom, 5.20 g/cm³", "Neighbours: La1 has 4 Si at 3.29 Å and 8 La at 3.77 Å. La2 has 6 Si (4 at 3.31 and 2 at 3.36 Å) and 4 La at 3.77 Å. Si has 1 Si at 2.49 Å and 8 La (2 at 3.29, 4 at 3.31 and 2 at 3.36 Å).", "Formation energy: −0.531 eV per atom, from double hcp La (space group P6_3/mmc) and Si (space group Fd-3m).", "Magnetism: no moments. No lower state came from starting with parallel spins.", "Band gap (vdW-DF2): none, so it is a metal. The density of states at the Fermi level, averaged over about 0.1 eV, is 1.28 per eV per atom."]}, "run_times": {"this_calculation": ["VASP, vdW-DF2 single point, 4 runs (10 atoms): from 77 s (80 k-points, light settings) to 2.4 min (16 k-points, spin-polarised, light settings) on 16 vCPUs, summing to 7.5 min.", "The learned potential PET-OMat, finite-difference Hessian to precondition DFT's relaxation (10 atoms): 9 s on 4 vCPUs (AMD EPYC).", "VASP, vdW-DF2 relaxation (10 atoms, 72 k-points, 4 steps): 4.9 min on 16 vCPUs (AMD EPYC).", "VASP, vdW-DF2 single point with band energies (10 atoms, 160 k-points, bands at 66 k-points): 5.5 min on 16 vCPUs (Intel Xeon).", "Together these used 4.8 vCPU-hours."]}}